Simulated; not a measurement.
{"formula": "Ba2TmInSe5", "space_group": "Cmc2_1", "property": "Bader charges", "method": {"name": "r²SCAN+rVV10, with Bader's analysis of the density", "program": "our DFT code", "known_error": "In our tests on ten compounds of lanthanides with 4f in the core, our DFT code's charge on the lanthanide was 0.03 to 0.08 e higher than VASP's, and no other element's differed by more."}, "notes": ["Sites are numbered by element in the order of the structure's list, and are given only where an element's atoms differ by 0.05 e or more.", "A Bader charge is not an oxidation state: in a salt it's usually smaller, and in an alloy it also counts how the atoms share the space.", "Our own script averages the atoms' charges, and gives any maximum of the density on a bond between two like atoms of a non-metal or metalloid to those atoms.", "The remaining notes are on the crystal's structure and ground state.", "Tm is calculated as trivalent, with its 4f electrons held in the core, so their moment and levels are left out. Its PAW file is pslibrary's, regenerated with an added f projector that was set by agreement with VASP.", "Tm's empty 4f level may really lie below the conduction band, and narrow the gap.", "The gap in r²SCAN+rVV10 is typically 20 to 30% too narrow, by our tests."], "structure": {"cell": {"a": 4.24, "b": 18.746, "c": 13.303}, "sites": [["Ba", "4a", 0, 0.1178, 0], ["Ba", "4a", 0, 0.1334, 0.3689], ["Tm", "4a", 0, 0.2108, 0.6641], ["In", "4a", 0, 0.4478, 0.2445], ["Se", "4a", 0, 0.0515, 0.6304], ["Se", "4a", 0, 0.2911, 0.0268], ["Se", "4a", 0, 0.3119, 0.3108], ["Se", "4a", 0, 0.3551, 0.6816], ["Se", "4a", 0, 0.495, 0.9158]], "relaxed_in": "r²SCAN+rVV10", "starting_structure": "a calculated one from the Open Quantum Materials Database"}, "values": {"mean_charges_e": {"Ba": 1.46, "Tm": 1.9, "In": 1.1, "Se": -1.18}, "charges_of_unlike_sites_e": {"Se1": -0.93, "Se2": -1.32, "Se3": -1.25, "Se4": -1.34, "Se5": -1.07}, "mean_basin_volumes_Å3": {"Ba": 26.8, "Tm": 15.6, "In": 19.9, "Se": 35.0}}, "ground_state": {"method": "r²SCAN+rVV10", "program": "our DFT code", "energy_above_hull_meV_per_atom": 0, "magnetic_order_without_4f_moments": "none"}, "run_times": {"this_property": ["Our DFT code, r²SCAN+rVV10 single point with Bader charges (18 atoms, 80 k-points): 36 s on 16 vCPUs (AMD EPYC)."]}}